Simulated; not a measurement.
{"formula": "YAlIrO6", "space_group": "P-31c", "property": "band gap", "method": {"name": "HSE06, without phonons or spin–orbit coupling", "program": "dft", "known_error": "In our one test on a magnet of a 4d or 5d metal HSE06's gap was about 2 eV wider than the measured one, and in 44 magnetic insulators of 3d metals it missed by 0.7 eV on average."}, "notes": ["Whether the gap is direct is judged in the zone of the magnetic cell, which is twice as large as the crystal's primitive cell and folds its bands.", "Spin–orbit coupling, which is left out, may change this gap.", "The remaining notes are on the crystal's structure and ground state.", "The magnetic orders were compared without spin–orbit coupling, which is strong on Ir, and can change which is lowest.", "r²SCAN can choose the wrong magnetic order, or give one to a crystal that really has none."], "caution": "Some of these results are doubtful; see the notes after them.", "structure": {"cell": {"a": 5.009, "c": 9.732}, "sites": [["Y", "2b", 0, 0, 0], ["Al", "2c", "1/3", "2/3", 0.25], ["Ir", "2d", "2/3", "1/3", 0.25], ["O", "12i", 0.0043, 0.3643, 0.143]], "relaxed_in": "r²SCAN", "starting_structure": "a calculated one from the Alexandria database"}, "values": {"band_gap_eV": 1.77, "gap_type": "indirect", "least_direct_gap_eV": 1.95, "band_gap_with_spin_orbit_eV": null}, "ground_state": {"method": "r²SCAN", "program": "dft", "energy_above_hull_meV_per_atom": 18, "band_gap_eV": 0.6, "band_gap_with_spin_orbit_eV": 0.56, "magnetic_order": "antiferromagnetic", "kind_of_order_is_decided_in_this_method": false}, "notes_on_the_results": {"notes": ["HSE06 can hold up moments and open a false gap in a compound of a 4d or 5d metal that is really a metal, as many ruthenates and molybdates are.", "HSE06 with spin–orbit coupling isn't set up here for magnets. The change that the coupling makes in r²SCAN would leave a gap of 1.73 eV, but what it does to this partly filled shell there needn't hold in HSE06.", "The remaining notes are on the crystal's structure and ground state.", "The magnetic order is undecided, since the states that were compared may fill their orbitals differently."]}, "run_times": {"this_property": ["HSE06 single point with band energies (36 atoms, 16 k-points, bands at 6 k-points, spin-polarised): 2.4 min on 16 vCPUs (AMD EPYC)."]}}